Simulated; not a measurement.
{"formula": "C6H16Cl6N4O4Re", "space_group": "P-1", "property": "Bader charges", "method": {"name": "r²SCAN+rVV10, with Bader's analysis of the density", "program": "our DFT code", "known_error": "In our tests on over 100 crystals, our DFT code's and VASP's mean charges of an element differed by 0.01 e in the median, and by about 0.3 e at most, in perchlorates, where our DFT code's match a calculation with all the electrons."}, "notes": ["Sites are numbered by element in the order of the structure's list, and are given only where an element's atoms differ by 0.05 e or more.", "A Bader charge is not an oxidation state: in a salt it's usually smaller, and in an alloy it also counts how the atoms share the space.", "Our own script averages the atoms' charges, and gives any maximum of the density on a bond between two like atoms of a non-metal or metalloid to those atoms.", "The values leave out spin–orbit coupling.", "The remaining notes are on the crystal's structure and ground state.", "Without a U, the gap in r²SCAN+rVV10 of a compound with moments on an open d shell can be several times too narrow.", "With spin–orbit coupling a gap in r²SCAN+rVV10 is usually too narrow, so it needn't be nearer the real one than the gap without.", "The magnetic orders were compared without spin–orbit coupling, which is strong on Re, and can change which is lowest.", "r²SCAN+rVV10 can choose the wrong magnetic order, or give one to a crystal that really has none."], "caution": "The crystal's structure or ground state is in some doubt; see the notes after the results.", "structure": {"cell": {"a": 7.846, "b": 7.964, "c": 8.155, "alpha": 108.5, "beta": 111.93, "gamma": 99.69}, "sites": [["N", "2i", 0.3157, 0.5976, 0.5468], ["N", "2i", 0.4639, 0.6712, 0.3907], ["H", "2i", 0.1409, 0.7762, 0.5265], ["H", "2i", 0.1716, 0.6028, 0.8796], ["H", "2i", 0.271, 0.4456, 0.8574], ["H", "2i", 0.2633, 0.1396, 0.792], ["H", "2i", 0.2879, 0.5593, 0.6475], ["H", "2i", 0.3265, 0.8651, 0.3181], ["H", "2i", 0.4453, 0.3135, 0.6721], ["H", "2i", 0.4749, 0.2753, 0.9407], ["Re", "1a", 0, 0, 0], ["C", "2i", 0.2466, 0.7261, 0.4893], ["C", "2i", 0.3391, 0.7717, 0.3897], ["C", "2i", 0.4485, 0.5643, 0.486], ["O", "2i", 0.2743, 0.5674, 0.8521], ["O", "2i", 0.3609, 0.2524, 0.8221], ["Cl", "2i", 0.0581, 0.0768, 0.3271], ["Cl", "2i", 0.066, 0.3189, 0.0551], ["Cl", "2i", 0.3293, 0.0292, 0.09]], "relaxed_in": "r²SCAN+rVV10", "starting_structure": "a measured one from the Crystallography Open Database"}, "values": {"mean_charges_e": {"N": -1.34, "H": 0.5, "Re": 1.83, "C": 0.68, "O": -1.24, "Cl": -0.58}, "charges_of_unlike_sites_e": {"H1": 0.17, "H2": 0.62, "H3": 0.64, "H4": 0.61, "H5": 0.56, "H6": 0.18, "H7": 0.56, "H8": 0.64, "C1": 0.44, "C2": 0.44, "C3": 1.15}, "mean_basin_volumes_Å3": {"N": 13.5, "H": 2.9, "Re": 13.3, "C": 9.4, "O": 18.8, "Cl": 29.2}}, "ground_state": {"method": "r²SCAN+rVV10", "program": "our DFT code", "energy_above_hull_meV_per_atom": 139, "magnetic_order": "ferromagnetic", "kind_of_order_is_decided_in_this_method": false}, "notes_on_the_results": {"notes": ["The remaining notes are on the crystal's structure and ground state.", "The magnetic order is undecided, since the lowest states are too close to rank with confidence. The spins lie 7.8 Å or more apart and hardly couple, so they would be paramagnetic at all but the lowest temperatures.", "The gap depends on the order: in r²SCAN+rVV10 and on the same k-points, another state, with opposed spins and no net moment, has a gap that is 0.06 eV wider."]}, "run_times": {"this_property": ["Our DFT code, r²SCAN+rVV10 single point with Bader charges (37 atoms, 96 k-points, spin-polarised): 77 s on 16 vCPUs (Intel Xeon)."]}}